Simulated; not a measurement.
{"formula": "FrRb3Au4", "space_group": "R-3m", "property": "electric field gradients and quadrupole couplings", "method": {"name": "r²SCAN", "program": "dft", "known_error": "These runs use's own PAW data, which differ from the ground state's."}, "notes": ["The gradients are for atoms at rest. Vzz is the tensor's principal value of largest size. A coupling is the size of eQVzz/h, for the isotope's tabulated quadrupole moment Q (Stone, IAEA, INDC(NDS)-0833, 2021). A site's number counts its element's sites in the structure's order.", "Spin–orbit coupling is left out, which can move the gradients at and beside Au. In our tests it moved some heavy elements' by next to nothing, and Bi's in Bi₂Se₃ by over half.", "We haven't compared a gradient at Fr with measurement, so the known error doesn't cover it.", "The remaining notes are on the crystal's structure and ground state.", "Nearly all the compounds of Fr from which the hull is built are copies of like elements' compounds, so a missing competing phase is likelier than usual.", "In an intermetallic compound, boride, carbide or silicide of a transition metal, the gap in r²SCAN can be too wide as well as too narrow."], "values": {"sites": {"Fr": {"Vzz_1e21_V_per_m2": -0.53, "asymmetry": 0.0}, "Rb1": {"Vzz_1e21_V_per_m2": -0.145, "asymmetry": 0.0, "isotope": "87Rb", "quadrupole_coupling_size_MHz": 0.469, "highest_NQR_line_MHz": 0.234}, "Rb2": {"Vzz_1e21_V_per_m2": 0.24, "asymmetry": 0.0, "isotope": "87Rb", "quadrupole_coupling_size_MHz": 0.77, "highest_NQR_line_MHz": 0.385}, "Au1": {"Vzz_1e21_V_per_m2": 0.189, "asymmetry": 0.0, "Vzz_axis": "along c (along its bonds to Fr and Rb)", "isotope": "197Au", "quadrupole_coupling_size_MHz": 2.51, "highest_NQR_line_MHz": 1.25}, "Au2": {"Vzz_1e21_V_per_m2": -0.161, "asymmetry": 0.0, "Vzz_axis": "along c (towards a neighbouring Rb)", "isotope": "197Au", "quadrupole_coupling_size_MHz": 2.13, "highest_NQR_line_MHz": 1.06}}}, "structure": {"cell": {"a": 5.882, "c": 28.943}, "sites": [["Fr", "3a", 0, 0, 0], ["Rb", "3b", 0, 0, 0.5], ["Rb", "6c", 0, 0, 0.2491], ["Au", "6c", 0, 0, 0.1277], ["Au", "6c", 0, 0, 0.3786]], "relaxed_in": "r²SCAN", "starting_structure": "a guess, made by putting other elements into another crystal's structure, with its cell estimated from like compounds, by learned potentials and a fit to DFT's volumes"}, "ground_state": {"method": "r²SCAN", "program": "dft", "energy_above_hull_meV_per_atom": 28, "magnetic_order": "none"}, "notes_on_the_results": {"notes": ["By Löwdin's projections in the DFT code, Au1's d orbitals hold 9.95 electrons, and dxy + dx²−y² − (dxz + dyz)/2 − dz² is 0.00, with z along the axis of Vzz; Au2's d orbitals hold 9.95 electrons, and dxy + dx²−y² − (dxz + dyz)/2 − dz² is 0.00, with z along the axis of Vzz. These counts move charge from anions to cations, so they compare only between sites with like neighbours, and to about 0.03 electron. A positive imbalance makes Vzz more positive, but uneven p orbitals, which aren't counted, often outweigh it.", "The gradient at Au1 and Au2 is less sure than the known error says. Those of linear gold(I) were 11 to 38% too small, and those of square-planar gold(III) up to 1.9 mm/s off, most of all where the measured one is near zero."]}, "run_times": {"this_property": ["r²SCAN single point with electric field gradients (8 atoms, 196 k-points): 22 s on 4 vCPUs (Intel Xeon).", "r²SCAN single point (8 atoms, 196 k-points): 42 s on 4 vCPUs (Intel Xeon).", "Together these used 4.3 vCPU-minutes."]}}